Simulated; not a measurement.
{"formula": "C11H15NO3", "space_group": "P-1", "property": "spin–orbit splittings at the band edges", "method": {"name": "r²SCAN with spin–orbit coupling", "program": "dft", "known_error": "In our tests on 11 semiconductors with no atom heavier than tellurium, r²SCAN's split-off energies were typically 5% under the measured ones (in Carrier and Wei, arXiv:cond-mat/0403409), while its gaps are usually too narrow, and its spin splittings have had only one test against measurement (Sakano et al., arXiv:1205.3005)."}, "notes": ["The bands, and so the gap, were made self-consistent with spin–orbit coupling, with no atom moved.", "The crystal has an inversion, which with time reversal keeps every level twofold, so no band's spins are split.", "Coordinates of k are in the reciprocal axes of the conventional cell.", "The remaining notes are on the crystal's structure and ground state.", "In a crystal of molecules, the gap in r²SCAN+rVV10 was typically 35 to 45% narrower than by G₀W₀ in our tests."], "values": {"r²SCAN_gap_without_the_coupling_eV": 3.53, "r²SCAN_gap_with_the_coupling_eV": 3.53, "valence_top_at": "zone-boundary point k = (0, 0, 0.5)", "conduction_bottom_at": "zone-boundary point k = (0.5, 0, 0.5)", "valence_spin_splitting_meV": 0, "valence_spin_splitting_coefficient_α_eV_Å": 0, "conduction_spin_splitting_meV": 0, "conduction_spin_splitting_coefficient_α_eV_Å": 0}, "structure": {"cell": {"a": 5.034, "b": 9.106, "c": 11.82, "alpha": 67.07, "beta": 83.5, "gamma": 85.73}, "sites": [["C", "2i", 0.0172, 0.2789, 0.1301], ["C", "2i", 0.0271, 0.7899, 0.5488], ["C", "2i", 0.079, 0.7455, 0.6756], ["C", "2i", 0.1588, 0.6296, 0.3358], ["C", "2i", 0.1616, 0.6649, 0.1981], ["C", "2i", 0.2109, 0.7799, 0.3556], ["C", "2i", 0.2289, 0.6436, 0.8637], ["C", "2i", 0.2905, 0.6597, 0.7408], ["C", "2i", 0.42, 0.7422, 0.1263], ["C", "2i", 0.4771, 0.849, 0.2885], ["C", "2i", 0.4732, 0.8887, 0.1515], ["H", "2i", 0.0319, 0.4195, 0.6148], ["H", "2i", -0.0078, 0.7463, 0.1617], ["H", "2i", 0.0507, 0.8705, 0.3241], ["H", "2i", 0.1339, 0.2645, 0.0525], ["H", "2i", 0.1309, 0.5555, 0.1845], ["H", "2i", 0.2757, 0.1481, 0.2689], ["H", "2i", 0.315, 0.5398, 0.3769], ["H", "2i", 0.3475, 0.5828, 0.9402], ["H", "2i", 0.3163, 0.9811, 0.1169], ["H", "2i", 0.3368, 0.0583, 0.8956], ["H", "2i", 0.4086, 0.7751, 0.0275], ["H", "2i", 0.3649, 0.242, 0.6743], ["H", "2i", 0.468, 0.6174, 0.7012], ["H", "2i", 0.3866, 0.0412, 0.6184], ["H", "2i", 0.4127, 0.3445, 0.8468], ["O", "2i", 0.1779, 0.1397, 0.4939], ["O", "2i", 0.2281, 0.741, 0.4852], ["O", "2i", 0.4695, 0.0103, 0.6953], ["N", "2i", 0.1058, 0.2185, 0.2437]], "relaxed_in": "r²SCAN+rVV10", "starting_structure": "a measured one from the Crystallography Open Database"}, "ground_state": {"method": "r²SCAN+rVV10", "program": "dft", "energy_above_hull_meV_per_atom": 146, "magnetic_order": "none"}, "notes_on_the_results": {"notes": ["Without the coupling, neither edge is a threefold level that lies clear of the other bands, so no split-off energy is given.", "The remaining notes are on the crystal's structure and ground state.", "Its volume ends 8% smaller than in the measured structure from which it began. The calculation leaves out thermal and zero-point expansion."]}, "run_times": {"this_property": ["r²SCAN single point, 2 runs (60 atoms): 7 s (24 k-points) and 18 s (84 k-points) on 16 vCPUs (AMD EPYC).", "r²SCAN single point with band energies, 3 runs (60 atoms, 24 k-points): from 7 s (bands at 15 k-points) to 15 s (bands at 82 k-points) on 16 vCPUs (AMD EPYC), summing to 32 s.", "r²SCAN+SOC single point with band energies (60 atoms, 24 k-points, with a search for the band edges over many further k-points): 21 s on 16 vCPUs (AMD EPYC).", "Together these used 21 vCPU-minutes."]}}